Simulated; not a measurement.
{"formula": "Dy2Ru2O7", "space_group": "Fd-3m", "property": "orbital make-up of the electronic states", "method": {"name": "r²SCAN, with Löwdin's projections of the states", "program": "our DFT code", "known_error": "In our tests on 61 crystals, our DFT code and VASP agreed within 0.05 eV on a centre and 1 point on a share nine times in ten, but another choice of orbitals often changes a share by 10 to 60% of itself, and typically moves a centre by 0.1 eV, or by 0.3 for an early metal's d and 0.7 for a metal's p."}, "notes": ["Our DFT code projects the states on free atoms' orbitals, made orthogonal by Löwdin's method, and our own script averages over energy, so counts and shares are approximate.", "A shell's centre is the mean energy of the middle 80% of its filled states, over all its element's atoms, and its marks are the means around their 10% and 90% points. Its count includes its share of the bonds, so a formally empty shell has one too.", "What a shell has below the lowest energy that is counted, as in the 2s bands of N, O and F, is left out, so its count can be short.", "Energies are from the valence-band top, and states are counted down to −12 eV. A shell may have gaps between its marks, so its centre is a mean and needn't be a level. Weight in a distant band can pull a mark far out, and the centre too.", "The shares of the highest filled and the lowest empty state are means over any states that are degenerate with them. Those within 0.3 eV can differ, since a flatter band nearby can outweigh that state.", "The rest of the states lies in shells that aren't named, such as most elements' outer s, or in no orbital, as between the atoms. Most metals' empty p shells aren't projected on, so their neighbours' counts and shares take in part of that weight.", "The d shell of Dy is wide enough to take in part of the neighbours' states, so its weight in the filled states can be too high.", "The remaining notes are on the crystal's structure and ground state.", "Dy is calculated as trivalent, with its 4f electrons held in the core, so their moment and levels are left out. Its PAW file is pslibrary's, regenerated with an added f projector that was set by agreement with VASP.", "r²SCAN can choose the wrong magnetic order, or give one to a crystal that really has none."], "caution": "The crystal's structure or ground state is in some doubt; see the notes after the results.", "values": {"filled_shells": {"Dy 5d": {"electrons_per_atom": 1.1, "centre_eV": -4.73, "lower_mark_eV": -6.6, "upper_mark_eV": -2.5}, "Ru 4d": {"electrons_per_atom": 5.9, "centre_eV": -3.6, "lower_mark_eV": -7.1, "upper_mark_eV": -0.5}, "O 2p": {"electrons_per_atom": 4.9, "centre_eV": -4.3, "lower_mark_eV": -6.7, "upper_mark_eV": -2.2}}, "shares_within_0.3_eV_of_the_valence_band_top_percent": {"Ru 4d": 75, "O 2p": 21, "Dy 5d": 1, "the rest": 3}, "shares_within_0.3_eV_of_the_conduction_band_bottom_percent": {"Ru 4d": 78, "O 2p": 18, "Dy 5d": 2, "the rest": 3}, "shares_of_the_highest_filled_state_percent": {"Ru 4d": 75, "O 2p": 21, "Dy 5d": 1, "the rest": 2}, "shares_of_the_lowest_empty_state_percent": {"Ru 4d": 81, "O 2p": 14, "Dy 5d": 1, "the rest": 3}}, "structure": {"origin_choice": 2, "cell": {"a": 10.139}, "sites": [["Dy", "16c", 0, 0, 0], ["Ru", "16d", 0.5, 0.5, 0.5], ["O", "8a", 0.125, 0.125, 0.125], ["O", "48f", 0.4134, 0.125, 0.125]], "relaxed_in": "r²SCAN", "starting_structure": "a calculated one from the Materials Project"}, "ground_state": {"method": "r²SCAN", "program": "our DFT code", "energy_above_hull_meV_per_atom": 0, "magnetic_order_without_4f_moments": "antiferromagnetic", "kind_of_order_is_decided_in_this_method": false}, "notes_on_the_results": {"notes": ["The remaining notes are on the crystal's structure and ground state.", "The magnetic order is undecided, since the states that were compared may fill their orbitals differently.", "In its magnetic order, a distortion shifts atoms by up to 0.02 Å, which is averaged out in the structure that is given.", "Without a U, the gap in r²SCAN of a compound with moments on an open d shell can be several times too narrow.", "The ground state leaves out spin–orbit coupling, which is strong on Ru, and can change or remove the moments, and with them the order and any gap."]}, "run_times": {"this_property": ["Our DFT code, r²SCAN single point with density of states (44 atoms, 48 k-points, 384-point k-mesh for the density of states, spin-polarised): 5.3 min on 16 vCPUs (AMD EPYC)."]}}